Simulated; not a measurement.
{"formula": "NaMg3Si4O11F", "space_group": "C2", "property": "relaxed structure and formation energy", "method": {"name": "r²SCAN", "program": "dft", "known_error": "On oxides and halides in our tests, it missed measured formation enthalpies by 0.07 eV per atom and volumes by 1% on average. Its competing phases and elements may have used any of our builds. Put on one zero, their energies agreed within 0.13 meV per atom in nine of ten, but about one magnetic run in fifty ended in another state."}, "notes": ["A learned potential took the relaxation's first steps, and DFT finished it. No distortion of lower symmetry was looked for, except any that an order of spins or orbitals brings, so the crystal may be unstable against one.", "The hull is built from a list of measured and predicted phases of these elements, in the same method. Most of those were relaxed by a learned potential and then loosely by DFT, which in a few left the potential's cell as it was.", "A label such as Na1 counts that element's sites, in the structure's order.", "The relaxed crystal is itself among the listed phases, one from the Materials Project.", "The gap in r²SCAN is typically 20 to 30% too narrow, by our tests."], "structure": {"cell": {"a": 9.654, "b": 17.875, "c": 5.298, "beta": 101.81}, "sites": [["Na", "2a", 0, -0.0008, 0], ["Na", "2b", 0, 0.2256, 0.5], ["Mg", "2a", 0, 0.4721, 0], ["Mg", "2a", 0, 0.6428, 0], ["Mg", "2a", 0, 0.8208, 0], ["Mg", "2b", 0, 0.552, 0.5], ["Mg", "2b", 0, 0.7306, 0.5], ["Mg", "2b", 0, 0.9091, 0.5], ["Si", "4c", 0.2073, 0.4001, 0.7304], ["Si", "4c", 0.2116, 0.0567, 0.7173], ["Si", "4c", 0.2159, 0.3153, 0.2356], ["Si", "4c", 0.2182, 0.1446, 0.221], ["O", "4c", 0.1117, 0.645, 0.711], ["O", "4c", 0.1143, 0.8139, 0.7088], ["O", "4c", 0.1158, 0.5576, 0.2138], ["O", "4c", 0.1229, 0.4776, 0.7245], ["O", "4c", 0.1235, 0.8974, 0.2177], ["O", "4c", 0.1417, 0.9772, 0.7027], ["O", "4c", 0.1479, 0.3502, 0.4664], ["O", "4c", 0.1473, 0.3579, 0.9687], ["O", "4c", 0.154, 0.2294, 0.2088], ["O", "4c", 0.1548, 0.1052, 0.4494], ["O", "4c", 0.1558, 0.1061, 0.944], ["F", "4c", 0.1039, 0.7295, 0.2036]], "relaxed_in": "r²SCAN", "before_relaxation": {"source": "a calculated one from the Materials Project", "space_group": "C2", "cell": {"a": 9.783, "b": 18.087, "c": 5.356, "beta": 102.17}, "sites": [["Na", "2a", 0, 0, 0], ["Na", "2b", 0, 0.2286, 0.5], ["Mg", "2a", 0, 0.4708, 0], ["Mg", "2a", 0, 0.6414, 0], ["Mg", "2a", 0, 0.8201, 0], ["Mg", "2b", 0, 0.5514, 0.5], ["Mg", "2b", 0, 0.7306, 0.5], ["Mg", "2b", 0, 0.9101, 0.5], ["Si", "4c", 0.2069, 0.4002, 0.7227], ["Si", "4c", 0.211, 0.0577, 0.7156], ["Si", "4c", 0.2157, 0.3157, 0.2277], ["Si", "4c", 0.2185, 0.1455, 0.2194], ["O", "4c", 0.1115, 0.6452, 0.7119], ["O", "4c", 0.1146, 0.8139, 0.7131], ["O", "4c", 0.1163, 0.5563, 0.2149], ["O", "4c", 0.1232, 0.4773, 0.7272], ["O", "4c", 0.1239, 0.8967, 0.223], ["O", "4c", 0.1391, 0.979, 0.7046], ["O", "4c", 0.1466, 0.3542, 0.4499], ["O", "4c", 0.147, 0.355, 0.9543], ["O", "4c", 0.1536, 0.2301, 0.2131], ["O", "4c", 0.1554, 0.1052, 0.4448], ["O", "4c", 0.1565, 0.1089, 0.9388], ["F", "4c", 0.1033, 0.7285, 0.2045]]}}, "values": {"formation_energy_eV_per_atom": -3.066, "energy_above_hull_meV_per_atom": 0, "cohesive_energy_eV_per_atom": 5.92, "band_gap_eV": 5.34, "gap_is_direct": true, "least_direct_gap_eV": 5.34, "density_g_per_cm3": 2.99, "volume_Å3_per_atom": 11.18, "magnetic_order": "none", "dimensions_of_bonding": 3, "is_polar": true, "nearest_neighbours_Å": {"Si–O": 1.57, "Mg–O": 1.98, "Mg–F": 2.03, "Na–O": 2.32}, "neighbours": {"Na1": "8 O (6 at 2.32 to 2.49 and 2 at 3.17 Å), 2 Si at 2.95 Å and 3 Mg (2 at 3.10 and 1 at 3.19 Å) [4 more O at 3.66 to 3.71 Å]", "Na2": "6 O (2 at 2.35, 2 at 2.66 and 2 at 2.67 Å, the nearest two 177° apart)", "Mg1": "6 O (2 at 2.06, 2 at 2.09 and 2 at 2.51 Å)", "Mg2 and Mg3": "2 F at 2.03 to 2.10 Å and 4 O at 2.02 to 2.08 Å", "Mg4 and Mg6": "6 O at 1.98 to 2.20 Å [MgO₆ octahedron, uneven bonds, angles 79 to 104°]", "Mg5": "2 F at 2.03 Å and 4 O (2 at 2.04 and 2 at 2.06 Å) [MgF₂O₄ octahedron, angles 82 to 97°]", "Si1, Si2, Si3 and Si4": "4 O at 1.57 to 1.67 Å [SiO₄ tetrahedron, angles 99 to 122°]", "O1, O2 and O3": "1 Si at 1.60 to 1.63 Å and 3 Mg at 2.04 to 2.20 Å", "O4": "1 Si at 1.60 Å and 2 Mg at 2.00 and 2.06 Å", "O5": "1 Si at 1.60 Å, 2 Mg at 2.02 and 2.10 Å and 1 Na at 2.35 Å", "O6": "1 Si at 1.57 Å, 1 Mg at 1.98 Å and 1 Na at 2.32 Å", "O7 and O11": "2 Si at 1.62 to 1.67 Å (136 to 140° apart) and 1 Na at 2.49 to 2.67 Å", "O8": "2 Si at 1.62 and 1.67 Å (137° apart) and 1 Mg at 2.51 Å", "O9": "2 Si at 1.64 Å (137° apart) and 1 Na at 2.35 Å", "O10": "2 Si at 1.62 and 1.66 Å (139° apart) and 2 Na at 2.66 and 3.17 Å", "F": "3 Mg (2 at 2.03 and 1 at 2.10 Å)"}, "shortest_distances_of_other_pairs_Å": {"Mg–Si": 2.98, "Mg–Mg": 3.01, "Si–Si": 3.04}, "lowest_mixture_of_other_formulas": [{"formula": "MgSiO3", "space_group": "P2_1/c", "share_of_atoms": 0.5, "formation_energy_eV_per_atom": -3.069, "structure_is_from": "the Materials Project"}, {"formula": "Na2Mg2Si6O15", "space_group": "Cmce", "share_of_atoms": 0.417, "formation_energy_eV_per_atom": -2.935}, {"formula": "NaMgF3", "space_group": "Pnma", "share_of_atoms": 0.083, "formation_energy_eV_per_atom": -3.513, "structure_is_from": "the Materials Project"}], "energy_above_that_mixture_meV_per_atom": -15}, "measured": ["Measured on Na2Mg6Si8O22F2 (fluor-magnesio-richterite, C2/m): density 2.994 g/cm³ (single crystal)."], "notes_on_the_results": {"notes": ["Through its 8 O, Na1 shares edges with 3 Mg and 4 Si, and corners with 2 Na and 4 Si. Through its 6 O, Na2 shares edges with 4 Si, and corners with 2 Na (Na–O–Na 112°) and 4 Si. Through its 4 to 6 O and 0 to 2 F, each Mg shares edges with 0 to 2 Na, 3 to 6 Mg and 0 to 2 Si, and corners with 4 to 6 Si. Through its 4 O, each Si shares edges with 0 to 2 Na and 0 to 1 Mg, and corners with 0 to 2 Na, 3 to 4 Mg and 2 to 3 Si (Si–O–Si 136 to 140°).", "The formation energy is relative to bcc Na, hcp Mg, diamond Si, O₂ molecules and F₂ molecules.", "Learned potentials relaxed some other structures of this formula and put them higher, and DFT didn't calculate them. The nearest is in space group P-1, and is estimated to lie about 245 meV per atom higher.", "No moments survive from a start with parallel spins.", "The band gap is direct, at Γ."]}, "run_times": {"relaxation_and_ground_state": ["The learned potential PET-MAD, first guess at the structure, which DFT may not use (40 atoms): 14 s on 4 vCPUs (Intel Xeon).", "r²SCAN single point (40 atoms, 24 k-points, spin-polarised): 34 s on 4 vCPUs (Intel Xeon 6975P-C).", "r²SCAN single point (40 atoms, 105 k-points): 54 s on 16 vCPUs (Intel Xeon).", "r²SCAN relaxation (40 atoms, 24 k-points, 5 steps): 36 s on 4 vCPUs (Intel Xeon 6975P-C).", "r²SCAN single point with band energies, 2 runs (40 atoms, 24 k-points): 8 s (bands at 5 k-points) and 20 s (bands at 44 k-points) on 16 vCPUs (AMD EPYC).", "Together these used 27 vCPU-minutes."]}}